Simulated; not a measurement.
{"formula": "C18H15N5O", "space_group": "P-1", "property": "electric field gradients and quadrupole couplings", "method": {"name": "r²SCAN+rVV10", "program": "dft", "known_error": "In our tests on 74 crystals, 83 quadrupole couplings of various elements lay typically 10% from the measured ones, and within 25% four times in five, though small ones can be far off."}, "notes": ["The gradients are for atoms at rest. Vzz is the tensor's principal value of largest size. A coupling is the size of eQVzz/h, for the isotope's tabulated quadrupole moment Q (Stone, IAEA, INDC(NDS)-0833, 2021). A site's number counts its element's sites in the structure's order.", "Our tests had no ²H, and no ¹⁴N in a molecule. Where water or a CH₃, NH₃ or NH₄ group turns, a measured coupling is an average, and can be far smaller.", "The remaining notes are on the crystal's structure and ground state.", "In a crystal of molecules, the gap in r²SCAN+rVV10 was typically 35 to 45% narrower than by G₀W₀ in our tests."], "caution": "Some of these results are doubtful; see the notes after them.", "values": {"sites": {"C1": {"Vzz_1e21_V_per_m2": 2.65, "asymmetry": 0.15}, "C2": {"Vzz_1e21_V_per_m2": 3.18, "asymmetry": 0.57}, "C3": {"Vzz_1e21_V_per_m2": 2.9, "asymmetry": 0.61}, "C4": {"Vzz_1e21_V_per_m2": 3.08, "asymmetry": 0.45}, "C5": {"Vzz_1e21_V_per_m2": 2.86, "asymmetry": 0.61}, "C6": {"Vzz_1e21_V_per_m2": 2.56, "asymmetry": 0.17}, "C7": {"Vzz_1e21_V_per_m2": 2.69, "asymmetry": 0.18}, "C8": {"Vzz_1e21_V_per_m2": -1.84, "asymmetry": 0.4}, "C9": {"Vzz_1e21_V_per_m2": 3.34, "asymmetry": 0.33}, "C10": {"Vzz_1e21_V_per_m2": -1.22, "asymmetry": 0.56}, "C11": {"Vzz_1e21_V_per_m2": -1.77, "asymmetry": 0.17}, "C12": {"Vzz_1e21_V_per_m2": 3.13, "asymmetry": 0.66}, "C13": {"Vzz_1e21_V_per_m2": 2.71, "asymmetry": 0.16}, "C14": {"Vzz_1e21_V_per_m2": 2.87, "asymmetry": 0.14}, "C15": {"Vzz_1e21_V_per_m2": 3.1, "asymmetry": 0.53}, "C16": {"Vzz_1e21_V_per_m2": 3.02, "asymmetry": 0.48}, "C17": {"Vzz_1e21_V_per_m2": 3.13, "asymmetry": 0.54}, "C18": {"Vzz_1e21_V_per_m2": 2.7, "asymmetry": 0.21}, "H1": {"Vzz_1e21_V_per_m2": 2.85, "asymmetry": 0.08, "isotope": "2H", "quadrupole_coupling_size_MHz": 0.197, "highest_NQR_line_MHz": 0.152}, "H2": {"Vzz_1e21_V_per_m2": 2.9, "asymmetry": 0.07, "isotope": "2H", "quadrupole_coupling_size_MHz": 0.2, "highest_NQR_line_MHz": 0.154}, "H3": {"Vzz_1e21_V_per_m2": 2.88, "asymmetry": 0.08, "isotope": "2H", "quadrupole_coupling_size_MHz": 0.199, "highest_NQR_line_MHz": 0.153}, "H4": {"Vzz_1e21_V_per_m2": 3.15, "asymmetry": 0.14, "isotope": "2H", "quadrupole_coupling_size_MHz": 0.218, "highest_NQR_line_MHz": 0.171}, "H5": {"Vzz_1e21_V_per_m2": 2.82, "asymmetry": 0.08, "isotope": "2H", "quadrupole_coupling_size_MHz": 0.195, "highest_NQR_line_MHz": 0.15}, "H6": {"Vzz_1e21_V_per_m2": 2.79, "asymmetry": 0.07, "isotope": "2H", "quadrupole_coupling_size_MHz": 0.193, "highest_NQR_line_MHz": 0.148}, "H7": {"Vzz_1e21_V_per_m2": 2.95, "asymmetry": 0.18, "isotope": "2H", "quadrupole_coupling_size_MHz": 0.204, "highest_NQR_line_MHz": 0.162}, "H8": {"Vzz_1e21_V_per_m2": 2.18, "asymmetry": 0.23, "isotope": "2H", "quadrupole_coupling_size_MHz": 0.151, "highest_NQR_line_MHz": 0.121}, "H9": {"Vzz_1e21_V_per_m2": 2.78, "asymmetry": 0.08, "isotope": "2H", "quadrupole_coupling_size_MHz": 0.192, "highest_NQR_line_MHz": 0.148}, "H10": {"Vzz_1e21_V_per_m2": 2.83, "asymmetry": 0.08, "isotope": "2H", "quadrupole_coupling_size_MHz": 0.195, "highest_NQR_line_MHz": 0.151}, "H11": {"Vzz_1e21_V_per_m2": 2.79, "asymmetry": 0.07, "isotope": "2H", "quadrupole_coupling_size_MHz": 0.193, "highest_NQR_line_MHz": 0.148}, "H12": {"Vzz_1e21_V_per_m2": 2.7, "asymmetry": 0.06, "isotope": "2H", "quadrupole_coupling_size_MHz": 0.187, "highest_NQR_line_MHz": 0.143}, "H13": {"Vzz_1e21_V_per_m2": 2.92, "asymmetry": 0.05, "isotope": "2H", "quadrupole_coupling_size_MHz": 0.202, "highest_NQR_line_MHz": 0.154}, "H14": {"Vzz_1e21_V_per_m2": 2.79, "asymmetry": 0.07, "isotope": "2H", "quadrupole_coupling_size_MHz": 0.193, "highest_NQR_line_MHz": 0.148}, "H15": {"Vzz_1e21_V_per_m2": 2.91, "asymmetry": 0.04, "isotope": "2H", "quadrupole_coupling_size_MHz": 0.201, "highest_NQR_line_MHz": 0.153}, "O": {"Vzz_1e21_V_per_m2": -12.9, "asymmetry": 0.73, "isotope": "17O", "quadrupole_coupling_size_MHz": 7.98, "highest_NQR_line_MHz": 2.21}, "N1": {"Vzz_1e21_V_per_m2": -8.66, "asymmetry": 0.23, "Vzz_axis": "at 58° to its shortest bond (to C)", "isotope": "14N", "quadrupole_coupling_size_MHz": 4.28, "highest_NQR_line_MHz": 3.46}, "N2": {"Vzz_1e21_V_per_m2": -8.56, "asymmetry": 0.24, "Vzz_axis": "at 58° to its shortest bond (to C)", "isotope": "14N", "quadrupole_coupling_size_MHz": 4.23, "highest_NQR_line_MHz": 3.43}, "N3": {"Vzz_1e21_V_per_m2": -3.42, "asymmetry": 0.99, "isotope": "14N", "quadrupole_coupling_size_MHz": 1.69, "highest_NQR_line_MHz": 1.69}, "N4": {"Vzz_1e21_V_per_m2": -8.04, "asymmetry": 0.04, "Vzz_axis": "at 52° to its shortest bond (to C)", "isotope": "14N", "quadrupole_coupling_size_MHz": 3.97, "highest_NQR_line_MHz": 3.02}, "N5": {"Vzz_1e21_V_per_m2": -9.73, "asymmetry": 0.33, "Vzz_axis": "at 58° to its shortest bond (to C)", "isotope": "14N", "quadrupole_coupling_size_MHz": 4.81, "highest_NQR_line_MHz": 4.0}}}, "structure": {"cell": {"a": 7.566, "b": 9.452, "c": 11.349, "alpha": 105.14, "beta": 103.2, "gamma": 100.52}, "sites": [["C", "2i", 0.025, 0.3108, 0.3471], ["C", "2i", 0.0919, 0.4674, 0.3929], ["C", "2i", 0.1061, 0.5047, 0.7793], ["C", "2i", 0.1148, 0.7561, 0.7693], ["C", "2i", 0.1403, 0.8802, 0.1979], ["C", "2i", 0.1346, 0.8884, 0.0773], ["C", "2i", 0.181, 0.6596, 0.8336], ["C", "2i", 0.1977, 0.919, 0.8186], ["C", "2i", 0.2636, 0.0058, 0.0643], ["C", "2i", 0.2721, 0.023, 0.9417], ["C", "2i", 0.3331, 0.1421, 0.8119], ["C", "2i", 0.3831, 0.0935, 0.2933], ["C", "2i", 0.357, 0.2469, 0.6333], ["C", "2i", 0.3866, 0.1122, 0.1769], ["C", "2i", 0.405, 0.4892, 0.199], ["C", "2i", 0.4072, 0.2602, 0.7629], ["C", "2i", 0.4299, 0.3687, 0.5965], ["C", "2i", 0.4675, 0.6044, 0.1524], ["H", "2i", 0.0419, 0.7901, 0.2103], ["H", "2i", 0.0291, 0.8055, 0.9951], ["H", "2i", 0.0803, 0.2415, 0.4011], ["H", "2i", 0.123, 0.7559, 0.4329], ["H", "2i", 0.1587, 0.4282, 0.8266], ["H", "2i", 0.2013, 0.522, 0.4829], ["H", "2i", 0.2293, 0.9141, 0.4318], ["H", "2i", 0.211, 0.9491, 0.6405], ["H", "2i", 0.2937, 0.7055, 0.9224], ["H", "2i", 0.2603, 0.1454, 0.5624], ["H", "2i", 0.3119, 0.3821, 0.1335], ["H", "2i", 0.3947, 0.3617, 0.4965], ["H", "2i", 0.4239, 0.5894, 0.0513], ["H", "2i", 0.4836, 0.1716, 0.3809], ["H", "2i", 0.4859, 0.2076, 0.1732], ["O", "2i", 0.1843, 0.8613, 0.4884], ["N", "2i", 0.0279, 0.5597, 0.3325], ["N", "2i", 0.2629, 0.9791, 0.3051], ["N", "2i", 0.2338, 0.9987, 0.7385], ["N", "2i", 0.3559, 0.1603, 0.935], ["N", "2i", 0.4559, 0.4997, 0.3225]], "relaxed_in": "r²SCAN+rVV10", "starting_structure": "a measured one from the Crystallography Open Database"}, "ground_state": {"method": "r²SCAN+rVV10", "program": "dft", "energy_above_hull_meV_per_atom": 200, "magnetic_order": "none"}, "notes_on_the_results": {"notes": ["By Löwdin's projections, N1's p orbital along the axis of Vzz holds 1.57 electrons, and the two across it 1.16 each on average; N2's p orbital along the axis of Vzz holds 1.57 electrons, and the two across it 1.17 each on average; N5's p orbital along the axis of Vzz holds 1.62 electrons, and the two across it 1.14 each on average. These counts move charge from anions to cations, so they compare only between sites with like neighbours, and to about 0.03 electron. In our tests such counts followed large changes of a gradient, but not always those of about 10%.", "Where the asymmetry is near 1, Vzz's sign and axis say little.", "The remaining notes are on the crystal's structure and ground state.", "Its volume ends 8% smaller and its cell's a ends 7% shorter than in the measured structure from which it began. The calculation leaves out thermal and zero-point expansion."]}, "run_times": {"this_property": ["r²SCAN+rVV10 single point with electric field gradients (78 atoms, 60 k-points): 37 s on 16 vCPUs (Intel Xeon).", "r²SCAN+rVV10 single point (78 atoms, 60 k-points): 76 s on 16 vCPUs (Intel Xeon).", "Together these used 30 vCPU-minutes."]}}